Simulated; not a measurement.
{"formula": "TaTe4I", "space_group": "P-1", "property": "point defect", "of": {"defect": "Te vacancy", "site": ["Te", "2i", 0.1198, 0.3288, 0.6704]}, "method": {"name": "DD-RSH-CAM supercell at one k-point, with the atoms held where r²SCAN+rVV10 left them after a search in PBEsol, and corrected for its size", "program": "VASP 6.6.1, with our DFT code for the band gap and the permittivities, and pydefect 0.10.1 for the correction", "known_error": "Seven anion vacancies' levels were 0.2 eV from measured ones on average."}, "caution": "Some of these results are doubtful; see the notes after them.", "structure": {"cell": {"a": 6.729, "b": 7.918, "c": 8.568, "alpha": 112.53, "beta": 102.53, "gamma": 101.03}, "sites": [["Ta", "2i", 0.2495, 0.0013, 0.4989], ["Te", "2i", 0.0315, 0.8773, 0.7069], ["Te", "2i", 0.1198, 0.3288, 0.6704], ["Te", "2i", 0.3836, 0.8568, 0.1916], ["Te", "2i", 0.4614, 0.7483, 0.5751], ["I", "2i", 0.2489, 0.4004, 0.0728]], "relaxed_in": "r²SCAN+rVV10", "starting_structure": "a calculated one from the Materials Project"}, "values": {"host_band_gap_eV": 0.67, "stable_charges": null, "transition_levels": [{"charges": "+2/0", "above_valence_band_eV": null, "below_conduction_band_eV": null}, {"charges": "0/-2", "above_valence_band_eV": null, "below_conduction_band_eV": null}]}, "ground_state": {"method": "r²SCAN+rVV10", "program": "our DFT code", "energy_above_hull_meV_per_atom": 0, "magnetic_order": "none"}, "notes_on_the_results": {"notes": ["Those differ slightly, which adds to the error of any difference between the runs, and can by itself fail a check.", "Charges from +2 to −2 were calculated, in a supercell of 48 atoms whose images lie 11.3 Å apart. There, at one mean-value k-point, away from Γ, VASP relaxed 18 defect structures with PBEsol, and then, with r²SCAN+rVV10, the best at each charge that the defect held. A relaxation stops, often at its first step in the second functional, once it is predicted to gain under 4 meV more in the first or 8 meV in the second, and that gain is counted. One that runs out of steps may have up to 50 meV left. The size correction (after Kumagai and Oba) uses a static permittivity of 10 to 39 by axis, from our DFT code's perturbation theory with r²SCAN. That functional gives this crystal a direct gap of only 0.50 eV, so the permittivity is a rough one, from a coarse k-mesh that avoids the points of high symmetry. Of three sites it is on the one that is lowest at a charge of 0, by 0.00 and 0.02 eV in PBEsol. Its other charges were started only there, and on another site its levels may differ. Of the four sites that Te has, only three were calculated.", "VASP then ran DD-RSH-CAM on three of the defect's structures and on the perfect cell, with the atoms held. Those are the states that were stable in r²SCAN or might become so, and the hybrid hasn't tested any other charge. The valence-band top is the perfect cell's highest level, moved by r²SCAN's step from its k-point to the true top, and the gap of 0.7 eV is DD-RSH-CAM's by our DFT code. These values leave out spin–orbit coupling, which narrows the ground state's gap by 0.08 eV. DD-RSH-CAM's share of exact exchange falls from 100% at short range to 7% at long range, which is the inverse of the crystal's electronic permittivity, and is half way between at 0.4 Å. Where a band edge is made of d levels whose shell isn't full, DD-RSH-CAM's gap can be far too wide: by 1 to 3 eV in the monoxides from MnO to NiO (Liu et al., 2020, J. Phys.: Condens. Matter 32, 015502). In our tests it is 0.7 eV too wide in TiO₂, whose shell is empty, and in LiCoO₂, whose cobalt has no moment, it is 6.5 eV where HSE06 gives 4.2.", "As the Fermi level rises through the gap, the defect's charge seems to go from +2 to 0, then −2. (+2/0) isn't settled: at a charge of +1, its electron might trap itself in so polar a crystal, and no distortion that would trap it was calculated. Whatever that state's energy, the charges +2 and 0 cross 0.40 eV above the valence-band top and 0.27 eV below the conduction-band bottom. The charge of 0 may not be stable at all, since the state at a charge of +1 may lie lower. (0/−2) isn't settled: at a charge of −1, its hole might trap itself in so polar a crystal, and no distortion that would trap it was calculated. Whatever that state's energy, the charges 0 and −2 cross 0.52 eV above the valence-band top and 0.15 eV below the conduction-band bottom. The charge of 0 may not be stable at all, since the state at a charge of −1 may lie lower.", "Counting from the valence-band top, the study from r²SCAN+rVV10's energies, in HSE06's gap of 0.7 eV, has (+2/0) unsettled at 0.30 eV; (0/−2) unsettled at 0.60 eV.", "At a charge of 0, one Te atom nearby moves 1.7 Å, to lie between two empty sites, and then has 2 Ta at 2.74 Å. At a charge of −2, one Te atom nearby moves 2.3 Å, into the empty site (so that the vacancy is then on that atom's site), and then has 2 Ta at 2.75 Å. At a charge of +2, one I atom nearby moves 3.2 Å, into the empty site, and then has 2 Ta at 2.90 Å and 1 Te at 3.29 Å, and 3 atoms have between them formed 2 I–Te bonds of 2.85 to 3.29 Å.", "At a charge of +2 it has in effect become I on Te's site beside a vacancy of I. No barrier to that change was calculated, so a plain vacancy may persist, with other levels. At a charge of −2 the vacancy has moved from the site that is named to a neighbouring one, which may be of another kind. Only the nearest neighbours are listed, so longer bonds may be left out.", "The remaining notes are on the crystal's structure and ground state.", "In r²SCAN+rVV10, a gap as narrow as this crystal's is often half the real one, or less."]}, "run_times": {"this_property": ["Our DFT code, r²SCAN DFPT permittivity and Born charges with their ground state (12 atoms, 120 k-points, 378-point k-mesh for the density and further k-points of its own for the field's response): 10 min on 32 vCPUs (Intel Xeon).", "Our DFT code, RPA@r²SCAN dielectric matrix at one q-point with its ground state (12 atoms, 2 k-points, 1,635 empty bands, 150 eV screening cutoff): 52 s on 16 vCPUs (AMD EPYC).", "Our DFT code, DD-RSH-CAM single point, 2 runs (12 atoms, 48 k-points): 4.2 min each on 32 vCPUs (AMD EPYC).", "Our DFT code, DD-RSH-CAM's screened stand-in single point with band energies (12 atoms, 48 k-points, bands at 5 k-points): 4.8 min on 32 vCPUs (Intel Xeon).", "Our DFT code, r²SCAN single point (12 atoms, 36 k-points): 15 s on 4 vCPUs (AMD EPYC).", "Our DFT code, r²SCAN single point (12 atoms, 120 k-points): 14 s on 16 vCPUs (AMD EPYC).", "Our DFT code, r²SCAN single point with band energies, 3 runs (12 atoms, 72 k-points): from 12 s (bands at 30 k-points) to 35 s (bands at 204 k-points) on 16 vCPUs (AMD EPYC), summing to 64 s.", "Our DFT code, HSE06 single point with band energies (12 atoms, 48 k-points, bands at 5 k-points): 3.3 min on 32 vCPUs (AMD EPYC).", "Our DFT code, HSE06 single point (12 atoms, 48 k-points): 2.1 min on 32 vCPUs (AMD EPYC).", "Our DFT code, r²SCAN single point with band energies (12 atoms, 60 k-points, bands at 4 k-points): 28 s on 4 vCPUs (AMD EPYC).", "Our DFT code, r²SCAN DFPT permittivity and Born charges with their ground state (12 atoms, 36 k-points): 7.5 min on 16 vCPUs (AMD EPYC).", "Our DFT code, r²SCAN DFPT Γ-point phonons with their ground state (12 atoms, 36 k-points): 67 s on 16 vCPUs (AMD EPYC).", "pydefect, finite-size charge corrections, 17 runs: 2 to 4 s each on 4 vCPUs, summing to 51 s.", "Its runs, timed or not, include those on the perfect crystal, and the semilocal search for the defect's structures."]}}